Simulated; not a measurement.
{"formula": "PrAuSb2", "space_group": "P4/nmm", "property": "Seebeck coefficient against doping and temperature", "of": {"carriers": "holes"}, "method": {"name": "Boltzmann equation at a constant relaxation time, on r²SCAN's bands with spin–orbit coupling and without rVV10", "program": "VASP 6.6.1 and BoltzTraP2 26.3.1", "known_error": "In our tests on six undoped semimetals at 300 K, it had the wrong sign in four, and missed the measured coefficients by 9 to 177 μV/K. In later tests with our DFT code on ScAs and WSi₂, whose bands overlap by over 1 eV, it had the right signs, and missed their small coefficients by up to 7 μV/K. Our only test on a doped crystal whose bands overlap by over 0.1 eV in r²SCAN was Cu₃SbSe₄, which is really a semiconductor, and there it missed measured coefficients by up to 340 μV/K."}, "notes": ["The bands are VASP's, with its own PAW files, since our DFT code can't give spin–orbit coupling with the PAW files that we made to hold 4f in the core. So their gap without the coupling can differ from the ground state's.", "Each mass is that of one parabolic band with as many holes and the same conductivity or Seebeck coefficient. Those are of the holes alone, and count the undoped crystal's own among them.", "The values without an axis are for grains of all orientations side by side.", "While one sign of carrier conducts, the coefficient depends on how the relaxation time changes with energy, and not on its length. The second set of values has scattering in proportion to the density of states, which in doped crystals missed measurements by more, nearly always falling short, and sometimes had the wrong sign. Among undoped semimetals it had the measured sign in CoSi, NbP, NbAs, TaAs and ScAs, but on r²SCAN's bands not in Fe₂VAl.", "Doping only moves the Fermi level in the static crystal's bands, which is crude at 10²¹ per cm³. Phonon drag and polarons are left out, and whether the crystal can be so doped or so heated isn't calculated.", "The remaining notes are on the crystal's structure and ground state.", "Pr is calculated as trivalent, with its 4f electrons held in the core, so their moment and levels are left out. Its PAW file is pslibrary's, regenerated with an added f projector that was set by agreement with VASP.", "The ground state's values with spin–orbit coupling are our DFT code's without it, plus the changes that VASP finds in r²SCAN, since our DFT code can't add it with our PAW files that hold 4f electrons in the core."], "caution": "Some of these results are doubtful; see the notes after them.", "structure": {"origin_choice": 2, "cell": {"a": 4.403, "c": 10.494}, "sites": [["Pr", "2c", 0.25, 0.25, 0.2564], ["Au", "2a", 0.75, 0.25, 0], ["Sb", "2b", 0.75, 0.25, 0.5], ["Sb", "2c", 0.25, 0.25, 0.8286]], "relaxed_in": "r²SCAN+rVV10", "starting_structure": "a calculated one from the Materials Project"}, "values": {"seebeck_coefficient_microvolt_per_K": null}, "ground_state": {"method": "r²SCAN+rVV10", "program": "our DFT code", "energy_above_hull_meV_per_atom": 31, "magnetic_order_without_4f_moments": "none"}, "notes_on_the_results": {"notes": ["The interpolation misses further points by about 14 meV, which is more than our check allows. So the figures are only a guide, and aren't counted as this crystal's values.", "The undoped crystal's own electrons and holes change the coefficient by 10 μV/K or more up to 10²¹ per cm³ at 300 K, up to 10²¹ at 600 K and up to 10²¹ at 900 K, and the second set's often at heavier doping and lower temperature too. Those values, of which some even have their sign reversed, hang on the overlap, and on giving electrons and holes the same relaxation time. r²SCAN can close a real gap.", "The bands have an overlap of 1.18 eV, against an overlap of 1.07 eV without spin–orbit coupling. A narrow gap or an overlap can change much with the method, and these results with it. The 4f electrons of Pr are held in the core. That leaves out their moments, which would scatter the carriers, and their levels, which may lie in the gap and trap them.", "Within 0.3 eV of their top, the valence bands have maxima at Z (one valley) and at Γ (one valley, 0.05 eV lower). Valleys with a barrier of under 15 meV between them count as one.", "BoltzTraP2 interpolated the bands from 668 k-points that symmetry leaves distinct, and misses further points in and around the overlap by about 14 meV.", "If the real crystal has a gap, even HSE06 may leave it too narrow or closed, since the structure was relaxed without one, which can move the bonds that set it.", "The undoped values hang on the overlap, and the coefficient above all on the assumption that electrons and holes have the same relaxation time.", "No doping that was calculated gives the coefficient the carriers' own sign, so they have no power factor."]}, "run_times": {"this_property": ["VASP, r²SCAN single point, 2 runs (8 atoms): 2.1 min (32 k-points, light settings) and 7.1 min (256 k-points) on 4 vCPUs (AMD EPYC).", "VASP, r²SCAN single point with band energies (8 atoms, 256 k-points, bands at 72 k-points): 6.2 min on 16 vCPUs (AMD EPYC).", "VASP, r²SCAN+SOC single point with band energies, 4 runs (8 atoms, 256 k-points): from 32 min (bands at 30 k-points) to 84 min (bands at 269 k-points) on 16 vCPUs, summing to 4.1 h.", "BoltzTraP2, band interpolation and Boltzmann transport (8 atoms, 22 bands, 668 irreducible k-points): 26 s on 4 vCPUs (AMD EPYC).", "BoltzTraP2, band interpolation and search for valleys (8 atoms, 22 bands, 668 irreducible k-points): 19 s on 4 vCPUs (AMD EPYC).", "Together these used 68 vCPU-hours."]}}